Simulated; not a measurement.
{"formula": "Cr3B4", "space_group": "Immm", "property": "relaxed structure and ground state", "method": {"name": "revPBE", "program": "dft", "in_general": "The crystal is relaxed with density functional theory in a plane-wave PAW code, using revPBE, a GGA functional, with spin. DFT starts from a learned potential's guess (PET-MAD or PET-OMat) where that lies near the starting structure, and from the starting structure too where the guess goes far. A few collinear magnetic orders are tried wherever a moment survives, and the relaxation keeps the starting symmetry unless such an order lowers it. All this is at 0 K, for perfectly ordered crystals, without zero-point energy, spin–orbit coupling, a Hubbard U or long-range dispersion forces."}, "values": {"volume_Å3_per_atom": 8.08, "density_g_per_cm3": 5.85, "formation_energy_eV_per_atom": -0.447, "band_gap_eV": 0.0, "magnetic_order": "none"}, "structure": {"cell": {"a": 2.951, "b": 2.933, "c": 13.07}, "sites": [["Cr", "2a", 0, 0, 0], ["Cr", "4j", 0.5, 0, 0.1857], ["B", "4i", 0, 0, 0.4336], ["B", "4j", 0.5, 0, 0.3599]], "relaxed_in": "revPBE", "starting_structure": "a measured one from the Crystallography Open Database", "before_relaxation": {"space_group": "Immm", "cell": {"a": 2.952, "b": 2.986, "c": 13.02}, "sites": [["Cr", "2a", 0, 0, 0], ["Cr", "4j", 0.5, 0, 0.1861], ["B", "4i", 0, 0, 0.4351], ["B", "4j", 0.5, 0, 0.3607]]}}, "measured": ["Measured at an unlisted temperature: a = 2.952 Å, b = 2.986 Å and c = 13.020 Å (Acta Chemica Scandinavica, 1961; COD 1511725). The relaxed volume is 1.4% smaller. In the measured cell, the relaxed fractional coordinates put every atom within 0.02 Å of its measured place."], "notes_on_the_results": {"notes": ["Relaxed Cr₃B₄: space group Immm, 7 atoms in the primitive cell, 8.08 Å³ per atom, 5.85 g/cm³", "Neighbours: Cr1 has 12 B (8 at 2.25 and 4 at 2.35 Å) and 8 Cr (4 at 2.84, 2 at 2.93 and 2 at 2.95 Å). Cr2 has 7 B (2 at 2.14, 4 at 2.16 and 1 at 2.28 Å) and 10 Cr at 2.67 to 2.95 Å. B1 has 3 B (1 at 1.74 and 2 at 1.76 Å) and 6 Cr (2 at 2.14 and 4 at 2.25 Å). B2 has 2 B at 1.76 Å (114° apart) and 7 Cr (4 at 2.16, 1 at 2.28 and 2 at 2.35 Å).", "Formation energy: −0.447 eV per atom, from antiferromagnetic bcc Cr (space group Im-3m) and α-rhombohedral B (space group R-3m).", "Magnetism: no moments. No lower state came from starting with parallel or opposed spins.", "Band gap (revPBE): none, so it is a metal. The density of states at the Fermi level, averaged over about 0.1 eV, is 0.69 per eV per atom."]}, "run_times": {"this_calculation": ["revPBE single point, 15 runs: from 3 s (7 atoms, 576 k-points, light settings) to 10 s (14 atoms, 288 k-points, spin-polarised, light settings) on 4 vCPUs (AMD EPYC), summing to 92 s.", "revPBE single point, 2 runs (14 atoms, spin-polarised, light settings): 5 s (256 k-points) and 12 s (288 k-points) on 16 vCPUs (AMD EPYC).", "revPBE relaxation (7 atoms, 675 k-points, 8 steps): 8 s on 4 vCPUs (AMD EPYC).", "revPBE relaxation, 4 runs (spin-polarised): from 6 s (7 atoms, 576 k-points, 9 steps) to 17 s (14 atoms, 288 k-points, 10 steps) on 16 vCPUs (AMD EPYC), summing to 45 s.", "revPBE single point, 2 runs (7 atoms, 512 k-points, spin-polarised, light settings): 7 to 15 s each on 4 vCPUs (AMD EPYC).", "revPBE single point (14 atoms, 288 k-points, spin-polarised, light settings): 11 s on 16 vCPUs (AMD EPYC).", "revPBE single point with band energies (7 atoms, 800 k-points, bands at 623 k-points): 9 s on 4 vCPUs (AMD EPYC).", "Together these used 28 vCPU-minutes."]}}